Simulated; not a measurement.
{"formula": "Rb3Cd2Cl2F5", "space_group": "I4/mmm", "property": "spin–orbit splittings at the band edges", "method": {"name": "r²SCAN with spin–orbit coupling", "program": "dft", "known_error": "In our tests on 11 semiconductors with no atom heavier than tellurium, r²SCAN's split-off energies were typically 5% under the measured ones (in Carrier and Wei, arXiv:cond-mat/0403409), while its gaps are usually too narrow, and its spin splittings have had only one test against measurement (Sakano et al., arXiv:1205.3005)."}, "notes": ["The bands, and so the gap, were made self-consistent with spin–orbit coupling, with no atom moved.", "The crystal has an inversion, which with time reversal keeps every level twofold, so no band's spins are split.", "Coordinates of k are in the reciprocal axes of the conventional cell.", "The remaining notes are on the crystal's structure and ground state.", "The gap of a halide in r²SCAN is typically 25 to 35% too narrow, by our tests."], "values": {"r²SCAN_gap_without_the_coupling_eV": 4.23, "r²SCAN_gap_with_the_coupling_eV": 4.22, "valence_top_at": "zone-boundary point k = (0.5, 0.5, 0)", "conduction_bottom_at": "Γ", "valence_spin_splitting_meV": 0, "valence_spin_splitting_coefficient_α_eV_Å": 0, "conduction_spin_splitting_meV": 0, "conduction_spin_splitting_coefficient_α_eV_Å": 0}, "structure": {"cell": {"a": 4.514, "c": 24.503}, "sites": [["Rb", "2a", 0, 0, 0], ["Rb", "4e", 0, 0, 0.1685], ["Cd", "4e", 0, 0, 0.4106], ["Cl", "4e", 0, 0, 0.306], ["F", "2b", 0, 0, 0.5], ["F", "8g", 0, 0.5, 0.0859]], "relaxed_in": "r²SCAN", "starting_structure": "a calculated one from the Alexandria database"}, "ground_state": {"method": "r²SCAN", "program": "dft", "energy_above_hull_meV_per_atom": 1, "magnetic_order": "none"}, "notes_on_the_results": {"notes": ["Without the coupling, neither edge is a threefold level that lies clear of the other bands, so no split-off energy is given."]}, "run_times": {"this_property": ["r²SCAN+SOC single point with band energies (12 atoms, 49 k-points, with a search for the band edges over many further k-points): 11 s on 16 vCPUs (AMD EPYC)."]}}